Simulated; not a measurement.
{"formula": "CrUSe4", "space_group": "P2/m", "property": "magnetic ordering temperature, exchange couplings and magnons", "method": {"name": "r²SCAN+rVV10 fit to collinear orders' energies, with a classical Monte Carlo", "program": "The DFT code and UppASD 6.0.2", "known_error": "On insulators in our tests, it came within a quarter of the measured ordering temperature for 8 of 17, and was mostly too high."}, "notes": ["These values belong to the calculated collinear order, which may well not be the real one, and another order would have others.", "The Curie–Weiss temperature is much rougher than an ordering temperature, and can have the wrong sign where couplings compete.", "For Cr, Mn, Fe and Ni, r²SCAN's couplings are about 1.2 to 2.2 times too strong (judging by Alaei et al., arXiv:2504.15764). Classical spins order too low, which partly hides that in the temperature.", "The remaining notes are on the crystal's structure and ground state.", "A partly filled 5f shell has several states in r²SCAN, and a calculation can end in one that is up to 0.1 eV per atom above the lowest, with another gap and another ranking of the magnetic orders.", "The ground state's moments on uranium are the spins alone, without the orbital moments that spin–orbit coupling brings. The real moments on uranium, and their order, may be quite different, or they may vanish.", "r²SCAN puts the filled 5f levels of uranium too high and the empty ones too low, so the real gap may be much wider than r²SCAN's.", "With spin–orbit coupling a gap in r²SCAN+rVV10 is usually too narrow, so it needn't be nearer the real one than the gap without.", "r²SCAN+rVV10 can choose the wrong magnetic order, or give one to a crystal that really has none."], "caution": "Some of these results are doubtful; see the notes after them.", "values": {"neel_temperature_K": null}, "structure": {"cell": {"a": 6.4, "b": 3.898, "c": 6.141, "beta": 90.47}, "sites": [["Cr", "1a", 0, 0, 0], ["U", "1e", 0.5, 0.5, 0], ["Se", "2m", 0.3124, 0, 0.744], ["Se", "2n", 0.1446, 0.5, 0.236]], "relaxed_in": "r²SCAN+rVV10", "starting_structure": "a calculated one from the Alexandria database"}, "ground_state": {"method": "r²SCAN+rVV10", "program": "dft", "energy_above_hull_meV_per_atom": 50, "magnetic_order": "antiferromagnetic", "kind_of_order_is_decided_in_this_method": false}, "notes_on_the_results": {"notes": ["Those differ slightly, which adds to the error of any difference between the runs, and can by itself fail a check.", "The fit is too poor for any of the figures below to be given as a value. Such a misfit comes from couplings of more than two spins, from orbitals that are filled differently in different orders, or from longer couplings than could be fitted.", "The couplings are from the energies of collinear orders, with the relaxed crystal held. 29 runs were made, in cells of up to 24 atoms, of which 1 is left out, for moments that changed their sizes or directions. The k-meshes have 32 to 128 points.", "They are fitted to E = −Σ J e·e over pairs of unit vectors, so a positive J favours parallel spins. There are 7 couplings, out to 6.4 Å, which take in those of longer bonds. Of the couplings, 6 are too small to tell from none, and taken as none. The fit misses the energies by 15 meV per spin, where those energies span 93 meV per spin. The spins are Cr 2.7 and U 1.3 μB, as their shares of the net moment when all are parallel. Spin–orbit coupling is left out, and the functional describes the f moments of U badly, so what follows may be far from the truth.", "The chief couplings in meV, each with the first atom's number of such neighbours: Cr–U +20.7 (4 at 3.75 Å).", "All of one atom's couplings add up to: Cr +82.8, U +82.8 meV.", "In the model this order is stable against every small turn, so no spiral, canting or other order lies lower.", "In a classical Monte Carlo (UppASD) it orders at 136 K, against 320 K in mean field. In one direction its order has next to no stiffness, since its layers or chains are hardly coupled or since couplings cancel, and a lone layer or chain of such spins never quite orders. So the Monte Carlo's figure is only an estimate: the temperature at which the order spreads across the finite sample that was simulated, or across one of its layers. Whether and where the real crystal orders would depend on its anisotropy and on quantum fluctuations, which are left out. The Curie–Weiss temperature is +258 K for these classical spins.", "Magnons, by UppASD's linear spin-wave theory without anisotropy: their band is 186 meV wide, and a softer mode lies below the long waves, so no speed is given for them.", "With the same couplings, quantum spins that all had one S would have mean-field and Curie–Weiss temperatures (S + 1)/S times as large as these classical ones. But the model's moments differ in size, and if the real spins do too, no such factor holds.", "The remaining notes are on the crystal's structure and ground state.", "The magnetic order is undecided, since the lowest states are too close to rank with confidence.", "The gap depends on the order: in r²SCAN+rVV10 and on the same k-points, another state, with a net moment of 4.0 μB per formula unit, has a gap that is 0.08 eV narrower."]}, "run_times": {"this_property": ["r²SCAN+rVV10 single point, 25 runs (spin-polarised): from 5 s (12 atoms, 72 k-points) to 48 s (24 atoms, 40 k-points) on 16 vCPUs, summing to 6.8 min.", "r²SCAN+rVV10 single point (6 atoms, 128 k-points, spin-polarised): 20 s on 4 vCPUs (AMD EPYC).", "r²SCAN+rVV10 single point (6 atoms, 128 k-points, spin-polarised): 46 s on 4 vCPUs (AMD EPYC).", "r²SCAN+rVV10 single point, 2 runs (12 atoms, spin-polarised): 24 s (4×4×4 k-mesh) and 50 s (72 k-points) on 16 vCPUs.", "UppASD, classical Heisenberg Monte Carlo temperature scan with the model's ground state and spin waves (4 spins and 8 couplings per cell, supercells of some thousands of spins): 35 s on 16 vCPUs (AMD EPYC).", "Together these used 2.4 vCPU-hours."]}}